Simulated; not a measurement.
{"material": "Au(001) on Sr₂TiO₄(001) (K₂NiF₄ structure)", "family": "metal films on oxides and halides", "design": {"metal": "Au(001)", "substrate": "Sr2TiO4(001)"}, "interface": "Au(001) on Sr₂TiO₄(001) (K₂NiF₄ structure)", "metal_structure": "fcc", "model": "A clean film on a clean face, at 0 K. It is strained to a common cell with at least six of its atoms to a layer, and never to a smaller one or a multiple of that, even where the two lattices match, so it usually meets the face at many different sites. The work of adhesion is the work to part them, or twice the metal's surface energy if that is less. The contact angle follows from it by the Young–Dupré equation.", "method": "r²SCAN+rVV10 with PAW at 450 eV, in the DFT code. The learned potential PET-MAD searched for the face's reconstruction and the film's placing, and DFT relaxed the lowest that it found, with the ceramic's lower half held and the film's outer layers rigid. There is no dipole correction. Each material's crystal and surface energy, and an insulator's band edges, were calculated once beforehand, and aren't among this design's timed runs.", "check_against_measurements": {"summary": "The work of adhesion was compared with published wetting, mostly read at second hand (Harding 1970, Ogino 1973, Li 1992, Gladkikh 2015, and others). Nearly all is of liquid drops, whose works were divided by 0.78, the median ratio of the liquids' measured tensions to the calculated surface energies. On 46 pairs, changes were 0.73 J/m² off, against 0.84 for predicting none, but changes of substrate alone were no better than predicting none, and Fe, Co and Ni on silica came out about 1 J/m² too low. So the least change is supported only for a change of metal. A single contact angle, fitted to all pairs, does better, at 0.60. Pairs that reacted in the laboratory were left out, though some are allowed here, such as Ti on MgO. The angle was not scored, and the height and the barrier are unchecked. Three pairs that were found later, on Y₂O₃ and BaTiO₃, were missed by 0.4 to 0.6 J/m², and leave those figures nearly as they are. Only 16 of the listed crystals were compared, so the rest are unchecked, as are films of Sb, Bi and compounds.", "properties": {"work of adhesion": {"bar": "missed, with an error in a change of 0.73 J/m² where at most 0.45 was allowed, and 73% of signs right where 80% were needed", "least_change_taken_as_resolved": "0.8 J/m²"}}, "failed": {"a work of adhesion's change between two substrates": "an error in a change of 0.68 J/m², against a bar of 0.45 and 0.60 for predicting no change"}}, "warnings": ["There is no Hubbard U, and no spin unless the metal is a magnet, so electrons that pass to the oxide's cations are poorly described."], "work_of_adhesion_J_per_m2": 0.89, "work_to_part_J_per_m2": 0.89, "work_to_part_before_sides_relax_J_per_m2": 1.04, "work_to_part_by_PET_MAD_J_per_m2": 0.48, "given_back_as_sides_relax_J_per_m2": {"film": 0.09, "ceramic": 0.07}, "contact_angle_degrees": 111, "metal_surface_energy_J_per_m2": 1.39, "ceramic_surface_energy_mean_of_both_faces_J_per_m2": 0.91, "first_layer_above_highest_ceramic_atom_angstrom": 2.53, "first_layer_to_nearest_ceramic_atom": {"Au–O": {"least_angstrom": 2.24, "mean_angstrom": 3.09, "film_atoms": 9, "film_atoms_near_the_least": 2, "near_means_within_angstrom": 0.35}, "Au–Sr": {"least_angstrom": 3.05, "mean_angstrom": 3.26, "film_atoms": 9, "film_atoms_near_the_least": 6, "near_means_within_angstrom": 0.35}, "Au–Ti": {"least_angstrom": 4.43, "mean_angstrom": 4.9, "film_atoms": 9, "film_atoms_near_the_least": 2, "near_means_within_angstrom": 0.35}}, "in_the_top_angstrom_of_a_cell_of_the_bare_face": "1 O and 1 Sr", "area_angstrom2": 75.1, "film_principal_strains": [-0.0038, -0.0038], "angle_as_laid_between_film_shortest_in_plane_bond_and_face_shortest_repeat_degrees": 26.6, "k_mesh": [3, 3, 1], "electron_barrier_with_HSE06_edges_eV": 1.66, "ceramic_HSE06_gap_on_its_mesh_eV": 3.54, "barrier_range_over_the_middle_atoms_eV": 0.67, "barrier_definition": "The bulk's HSE06 conduction edge, lined up on the electrostatic potential at the slab's middle atoms, less the slab's r²SCAN+rVV10 Fermi level. The range is the span of those atoms' line-ups. That span is between single sites of a thin, relaxed slab, and isn't the mean's error. In 173 test designs the innermost atoms alone moved the mean by at most about 0.25 eV.", "bulk_HSE06_and_r2SCAN_edges_seconds_on_16_CPUs": 85, "crystals": ["Sr₂TiO₄ is indexed in I4/mmm, with a = 3.875 Å, c = 12.558 Å, as DFT relaxed it. It started from the Crystallography Open Database's entry 1517788, which PET-MAD relaxed first."], "structure_relaxed_by_PET_MAD": {"cell_angstrom": [[3.875, 7.75, 0.0], [-7.75, 3.875, 0.0], [0.0, 0.0, 30.44]], "elements": ["O", "O", "O", "O", "O", "Sr", "Sr", "Sr", "Sr", "Sr", "Ti", "Ti", "Ti", "Ti", "Ti", "O", "O", "O", "O", "O", "O", "O", "O", "O", "O", "Sr", "Sr", "Sr", "Sr", "Sr", "O", "O", "O", "O", "O", "O", "O", "O", "O", "O", "Sr", "Sr", "Sr", "Sr", "Sr", "Ti", "Ti", "Ti", "Ti", "Ti", "O", "O", "O", "O", "O", "O", "O", "O", "O", "O", "Sr", "Sr", "Sr", "Sr", "Sr", "O", "O", "O", "O", "O", "Au", "Au", "Au", "Au", "Au", "Au", "Au", "Au", "Au", "Au", "Au", "Au", "Au", "Au", "Au", "Au", "Au", "Au", "Au", "Au", "Au", "Au", "Au", "Au", "Au", "Au", "Au", "Au", "Au", "Au", "Au", "Au", "Au", "Au", "Au", "Au"], "positions_angstrom": [[-3.874, 3.878, 5.5], [-3.874, 7.753, 5.5], [0.001, 0.003, 5.5], [0.001, 3.878, 5.5], [0.001, 7.753, 5.5], [-1.941, 5.809, 5.659], [-1.941, 9.684, 5.659], [-5.816, 5.809, 5.659], [1.934, 5.809, 5.659], [-1.941, 1.934, 5.659], [-3.876, 3.873, 7.447], [-3.876, 7.748, 7.447], [-3.876, 11.623, 7.447], [-0.001, 3.873, 7.447], [-0.001, 7.748, 7.447], [-1.939, 3.872, 7.456], [-1.939, 7.747, 7.456], [-5.814, 3.872, 7.456], [1.936, 3.872, 7.456], [1.936, 7.747, 7.456], [-3.879, 5.811, 7.457], [-3.879, 9.686, 7.457], [-0.004, 1.936, 7.457], [-0.004, 5.811, 7.457], [-0.004, 9.686, 7.457], [-1.938, 5.812, 9.307], [-1.938, 9.687, 9.307], [-5.812, 5.812, 9.307], [1.938, 5.812, 9.307], [-1.938, 1.938, 9.307], [-3.875, 3.875, 9.466], [-3.875, 7.75, 9.466], [0.0, 0.0, 9.466], [0.0, 3.875, 9.466], [0.0, 7.75, 9.466], [-1.935, 5.81, 11.771], [-1.946, 9.689, 11.769], [-5.809, 5.818, 11.786], [1.946, 5.799, 11.779], [-1.918, 1.938, 11.768], [-3.872, 3.872, 11.965], [-3.874, 7.753, 11.963], [-0.003, -0.004, 11.965], [-0.003, 3.872, 11.964], [-0.001, 7.747, 11.965], [-1.939, 5.811, 13.819], [-1.94, 9.684, 13.82], [-5.812, 5.811, 13.818], [1.934, 5.809, 13.823], [-1.94, 1.936, 13.822], [-3.871, 5.811, 13.788], [-3.876, 9.683, 13.808], [0.009, 1.936, 13.809], [0.002, 5.807, 13.781], [0.003, 9.684, 13.775], [-1.934, 3.872, 13.796], [-1.935, 7.75, 13.79], [-5.811, 3.877, 13.787], [1.941, 3.871, 13.808], [1.942, 7.744, 13.782], [-3.907, 3.854, 15.662], [-3.859, 7.723, 15.646], [-0.001, 0.004, 15.651], [-0.022, 3.896, 15.652], [0.022, 7.755, 15.664], [-1.929, 5.822, 15.733], [-1.924, 9.705, 15.727], [-5.776, 5.8, 15.764], [1.909, 5.819, 15.75], [-1.94, 1.918, 15.723], [1.251, 12.166, 18.697], [3.807, 10.859, 18.777], [-1.371, 13.466, 18.538], [-0.058, 9.583, 18.702], [2.515, 8.302, 18.696], [-2.63, 10.856, 18.675], [2.5, 14.746, 18.67], [5.117, 13.453, 18.583], [-0.062, 16.057, 18.788], [0.563, 14.084, 20.768], [3.181, 12.833, 20.774], [5.747, 11.515, 20.779], [-0.716, 11.545, 20.745], [1.858, 10.226, 20.81], [4.481, 8.92, 20.769], [-1.984, 8.936, 20.802], [0.58, 7.624, 20.749], [3.15, 6.371, 20.782], [1.229, 12.168, 22.89], [3.813, 10.876, 22.89], [-1.354, 13.46, 22.89], [-0.062, 9.585, 22.89], [2.521, 8.293, 22.89], [-2.646, 10.876, 22.89], [2.521, 14.751, 22.89], [5.104, 13.46, 22.89], [-0.062, 16.043, 22.89], [0.584, 14.105, 24.94], [3.167, 12.814, 24.94], [5.75, 11.522, 24.94], [-0.708, 11.522, 24.94], [1.875, 10.23, 24.94], [4.458, 8.939, 24.94], [-2.0, 8.939, 24.94], [0.584, 7.647, 24.94], [3.167, 6.356, 24.94]]}, "structure_relaxed_by_DFT": {"cell_angstrom": [[3.875, 7.75, 0.0], [-7.75, 3.875, 0.0], [0.0, 0.0, 30.44]], "elements": ["O", "O", "O", "O", "O", "Sr", "Sr", "Sr", "Sr", "Sr", "Ti", "Ti", "Ti", "Ti", "Ti", "O", "O", "O", "O", "O", "O", "O", "O", "O", "O", "Sr", "Sr", "Sr", "Sr", "Sr", "O", "O", "O", "O", "O", "O", "O", "O", "O", "O", "Sr", "Sr", "Sr", "Sr", "Sr", "Ti", "Ti", "Ti", "Ti", "Ti", "O", "O", "O", "O", "O", "O", "O", "O", "O", "O", "Sr", "Sr", "Sr", "Sr", "Sr", "O", "O", "O", "O", "O", "Au", "Au", "Au", "Au", "Au", "Au", "Au", "Au", "Au", "Au", "Au", "Au", "Au", "Au", "Au", "Au", "Au", "Au", "Au", "Au", "Au", "Au", "Au", "Au", "Au", "Au", "Au", "Au", "Au", "Au", "Au", "Au", "Au", "Au", "Au", "Au"], "positions_angstrom": [[-3.874, 3.878, 5.5], [-3.874, 7.753, 5.5], [0.001, 0.003, 5.5], [0.001, 3.878, 5.5], [0.001, 7.753, 5.5], [-1.941, 5.809, 5.659], [-1.941, 9.684, 5.659], [-5.816, 5.809, 5.659], [1.934, 5.809, 5.659], [-1.941, 1.934, 5.659], [-3.876, 3.873, 7.447], [-3.876, 7.748, 7.447], [-3.876, 11.623, 7.447], [-0.001, 3.873, 7.447], [-0.001, 7.748, 7.447], [-1.939, 3.872, 7.456], [-1.939, 7.747, 7.456], [-5.814, 3.872, 7.456], [1.936, 3.872, 7.456], [1.936, 7.747, 7.456], [-3.879, 5.811, 7.457], [-3.879, 9.686, 7.457], [-0.004, 1.936, 7.457], [-0.004, 5.811, 7.457], [-0.004, 9.686, 7.457], [-1.938, 5.812, 9.307], [-1.938, 9.687, 9.307], [-5.812, 5.812, 9.307], [1.938, 5.812, 9.307], [-1.938, 1.938, 9.307], [-3.875, 3.875, 9.466], [-3.875, 7.75, 9.466], [0.0, 0.0, 9.466], [0.0, 3.875, 9.466], [0.0, 7.75, 9.466], [-1.947, 5.808, 11.756], [-1.975, 9.705, 11.76], [-5.82, 5.838, 11.782], [1.95, 5.771, 11.799], [-1.895, 1.924, 11.759], [-3.848, 3.848, 11.919], [-3.835, 7.762, 11.919], [-0.012, -0.015, 11.922], [-0.04, 3.878, 11.918], [-0.015, 7.759, 11.923], [-1.936, 5.81, 13.781], [-1.936, 9.682, 13.788], [-5.806, 5.809, 13.683], [1.931, 5.807, 13.74], [-1.94, 1.933, 13.788], [-3.886, 5.81, 13.758], [-3.893, 9.682, 13.806], [0.027, 1.934, 13.805], [0.001, 5.805, 13.74], [0.002, 9.683, 13.719], [-1.937, 3.868, 13.755], [-1.938, 7.754, 13.745], [-5.813, 3.896, 13.757], [1.938, 3.86, 13.824], [1.939, 7.726, 13.753], [-3.903, 3.856, 15.595], [-3.866, 7.716, 15.583], [0.006, 0.007, 15.587], [-0.011, 3.891, 15.579], [0.026, 7.756, 15.599], [-1.933, 5.825, 15.685], [-1.911, 9.721, 15.68], [-5.737, 5.778, 15.878], [1.848, 5.813, 15.804], [-1.951, 1.896, 15.676], [1.197, 12.19, 18.486], [3.745, 10.937, 18.564], [-1.512, 13.481, 18.095], [-0.08, 9.596, 18.462], [2.517, 8.369, 18.458], [-2.67, 10.832, 18.462], [2.512, 14.733, 18.433], [5.216, 13.506, 18.15], [-0.036, 16.028, 18.582], [0.529, 14.082, 20.483], [3.19, 12.865, 20.486], [5.733, 11.532, 20.45], [-0.752, 11.578, 20.431], [1.83, 10.24, 20.539], [4.482, 8.953, 20.463], [-1.976, 8.937, 20.531], [0.588, 7.612, 20.418], [3.126, 6.378, 20.483], [1.216, 12.176, 22.535], [3.799, 10.885, 22.535], [-1.368, 13.468, 22.535], [-0.076, 9.593, 22.535], [2.507, 8.301, 22.535], [-2.659, 10.885, 22.535], [2.507, 14.76, 22.535], [5.091, 13.468, 22.535], [-0.076, 16.051, 22.535], [0.57, 14.114, 24.586], [3.153, 12.822, 24.586], [5.736, 11.53, 24.586], [-0.722, 11.53, 24.586], [1.862, 10.239, 24.586], [4.445, 8.947, 24.586], [-2.013, 8.947, 24.586], [0.57, 7.656, 24.586], [3.153, 6.364, 24.586]]}, "run_times": ["search of a film's placings with PET-MAD (106 atoms): 78 s on 16 vCPUs (AMD EPYC).", "r²SCAN+rVV10 relaxation of a slab, 5 runs (36 to 106 atoms): 49 to 696 s each on 16 vCPUs (AMD EPYC, Intel Xeon).", "r²SCAN+rVV10 levels of a slab (106 atoms): 152 s on 16 vCPUs (AMD EPYC)."]}